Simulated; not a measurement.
{"formula": "NaBaSeF", "space_group": "P4/nmm", "property": "refractive index and optical absorption", "method": {"name": "r²SCAN+rVV10 by independent particles, moved to HSE06's gap, without excitons, local fields, phonons or spin–orbit coupling", "program": "dft", "known_error": "In our tests on 54 crystals with direct gaps over 1.2 eV, it missed the refractive index measured below the gap by 3% on average, while Abbe numbers were about a quarter too high, and absorption near the edge was often only half the measured."}, "notes": ["The onsets share the error of HSE06's gap. In our tests on 150 semiconductors to which it gave 1 to 4 eV, HSE06 missed the measured gap by 0.3 eV on average, and was up to about 1 eV too narrow in ionic ones.", "The remaining notes are on the crystal's structure and ground state.", "The gap in r²SCAN+rVV10 is typically 20 to 30% too narrow, by our tests."], "caution": "Some of these results are doubtful; see the notes after them.", "values": {"refractive_index_at_long_wavelengths": 1.97, "electronic_permittivity": 3.87, "refractive_index_at_589_nm": 2.05, "refractive_index_at_589_nm_by_polarisation": {"across c": 2.06, "along c": 2.02}, "birefringence_at_long_wavelengths": 0.039, "birefringence_at_589_nm": 0.045, "abbe_number": 17, "onset_of_direct_absorption_at_1_per_μm_eV": 3.88, "onset_above_band_gap_eV": 0.02, "onset_of_direct_absorption_at_10_per_μm_eV": 4.42, "direct_absorption_at_589_nm_per_μm": 0, "efficiency_of_an_ideal_solar_cell_0.5_μm_thick_by_direct_absorption_percent": 0.1}, "structure": {"origin_choice": 2, "cell": {"a": 4.418, "c": 9.77}, "sites": [["Na", "2a", 0.75, 0.25, 0], ["Ba", "2c", 0.25, 0.25, 0.3519], ["Se", "2c", 0.25, 0.25, 0.8133], ["F", "2b", 0.75, 0.25, 0.5]], "relaxed_in": "r²SCAN+rVV10", "starting_structure": "a calculated one, made by putting other elements into a structure from the Materials Project or the Crystallography Open Database and relaxing it with the learned potential PET-OMat"}, "ground_state": {"method": "r²SCAN+rVV10", "program": "dft", "energy_above_hull_meV_per_atom": 35, "magnetic_order": "none"}, "notes_on_the_results": {"notes": ["Every transition is moved up by 0.39 eV, which makes the least direct gap 3.85 eV, as in HSE06. That is also its band gap.", "The transition across r²SCAN+rVV10's least direct gap, at Γ, is allowed: its Kane energy 2|p|²/m is 5.00 eV, as a mean over polarisations (7.5 across c and 0.00 along c). That is summed over the 2 transitions within about 0.03 eV of the lowest.", "Some polarisation reaches 1 per μm at 3.86 eV, and at 4.22 eV all of them do, a spread of 0.36 eV. By axis, it is first reached at 3.86 eV across c and 4.22 eV along c.", "Up to 11 eV, the mean ε₂, smoothed by 0.1 eV, has peaks of 7.7 at 5.2 eV, 4.3 at 6.0 eV, 5.8 at 6.9 eV and 2.6 at 10.3 eV.", "Spin–orbit coupling, which is left out, narrows the least direct gap by 0.14 eV, and may move the onsets by as much."]}, "run_times": {"this_property": ["HSE06 single point with band energies (8 atoms, 36 k-points, bands at 3 k-points): 18 s on 16 vCPUs (Intel Xeon).", "r²SCAN+rVV10 single point with independent-particle optics (8 atoms, 100 k-points, 50-point k-mesh for the optics, 88 bands, k·p interpolation between the k-points): 18 s on 4 vCPUs (Intel Xeon).", "r²SCAN+rVV10 single point with independent-particle optics (8 atoms, 100 k-points, 1 k-point for the optics, 27 empty bands): 21 s on 4 vCPUs (Intel Xeon).", "Together these used 7.4 vCPU-minutes."]}}